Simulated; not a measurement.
{"formula": "MgTiIrPt", "space_group": "I-4m2", "property": "optical response and colour of a metal", "method": {"name": "r²SCAN", "program": "dft", "known_error": "In our tests on 21 metals, its reflectance near 633 nm missed the measured one by 4 percentage points in the median, but by 19 to 28 in copper, TiN and AuAl₂, and in an earlier test by 38 in VN."}, "notes": ["The spectrum is that of independent particles, without local fields or spin–orbit coupling. The free electrons' damping isn't calculated, but taken as 0.1 eV. The transitions between bands are smeared by 0.1 eV, and their lifetimes, which would smooth peaks and dips, are left out.", "A reflectance is a flat surface's at normal incidence, and the colour is that of its mirror reflection in daylight. They and ε are means over polarisations. The film is free-standing and has that mean ε, and the sunlight is AM1.5G. The sphere is far smaller than the wavelength, and a value for a range is a mean over photon energy. The dip is the lowest clear local minimum from 390 to 750 nm, and its place is only rough.", "The lowest plasmon is taken as the first energy at which ε₁ rises through zero with an ε₂ under 2, or under 5 if that zero is sharp. The strongest peak of energy loss can lie far higher. Over 8 eV ε₁ often grazes zero, so the plasmon can be many eV wide, and another zero could have counted. Its energy hasn't been tested against measurement."], "caution": "Some of these results are doubtful; see the notes after them.", "structure": {"cell": {"a": 4.167, "c": 6.915}, "sites": [["Mg", "2a", 0, 0, 0], ["Ti", "2b", 0, 0, 0.5], ["Ir", "2c", 0, 0.5, 0.25], ["Pt", "2d", 0, 0.5, 0.75]], "relaxed_in": "r²SCAN", "starting_structure": "a calculated one from the Alexandria database"}, "values": {"unscreened_plasma_energy_of_free_electrons_eV": 4.69, "least_unscreened_plasma_energy_over_polarisations_eV": 1.49, "polarisation_of_plasmon_and_onset": "along c", "lowest_plasmon_eV": 17.85, "interband_onset_eV": null, "reflectance_percent": {"450 nm": 51, "550 nm": 53, "633 nm": 53, "650 nm": 54}, "permittivity_at_633_nm": {"ε1": 4.7, "ε2": 27}, "dip_in_reflectance": {"wavelength_nm": 470, "reflectance_percent": 50}, "interband_ε2": {"0.5 eV": 29, "0.75 eV": 24, "1 eV": 22, "1.25 eV": 24, "1.5 eV": 30, "2 eV": 26, "3 eV": 21, "5 eV": 9.8}, "colour_CIELAB": {"L*": 78, "a*": 0, "b*": 2, "C*": 2}, "sunlight_absorbed_by_an_opaque_piece_percent": 40, "daylight_through_a_10_nm_film_percent": 19, "width_of_hyperbolic_range_eV": 0.17, "absorption_of_a_small_sphere_in_water_um2_per_um3": {"400 to 700 nm": 12, "700 to 1350 nm": 4.3}, "mean_interband_ε2_from_800_to_2500_nm": 25}, "ground_state": {"method": "r²SCAN", "program": "dft", "energy_above_hull_meV_per_atom": 50, "magnetic_order": "none"}, "notes_on_the_results": {"notes": ["The free electrons' plasma energy is 4.69 eV (1.5 across c and 7.9 along c). The plasmon is given for light polarised along c, where the crystal conducts best. That polarisation's ε₁ first rises through zero at 1.90 eV, but with an ε₂ of 9.7 that is too damped to count as a plasmon. The lowest zero that is sharp, or has little loss, is the plasmon at 17.85 eV.", "Up to 8 eV, the mean ε₂ of the transitions between bands has local peaks of 30 at 0.5 eV and 29 at 1.6 eV. For light polarised along c, the ε₂ of the transitions between bands is already over 1 at 0.3 eV, the lowest energy that is looked at, so no onset is given. A clear window, in which it stays under 1 just above the plasmon, is looked for only where the plasmon lies under 5 eV.", "At 633 nm, by axis, ε is 6.5 + 35i across c and 1.2 + 10i along c. Depending on the polarisation, it reflects 60% across c and 40% along c, a contrast of 20 points.", "The absorption of a small sphere of it in water has no strong, clear peak between 0.5 and 5 eV, but rises to 53 μm² per μm³ by 5 eV. The sphere's plasmon needs ε₁ near −3.5 and a small ε₂.", "From 0.84 eV to 1.01 eV the crystal is hyperbolic: ε₁ is negative for one polarisation and positive for another, and in both larger in size than ε₂. The loss matters least at 0.92 eV, where ε is 31 + 29i across c and −56 + 14i along c. Its lower end is set by the positive ε₁, and just beyond it ε is 30 + 30i across c. Its upper end is set by the positive ε₁, and just beyond it ε is 31 + 31i across c.", "Its free electrons move almost only along one direction. Such a metal often opens a gap by a Peierls distortion, which needs a larger cell or less symmetry than the relaxation allows."]}, "run_times": {"this_property": ["r²SCAN single point with independent-particle optics (4 atoms, 1,024 k-points, 64 bands, k·p interpolation between the k-points): 56 s on 4 vCPUs (AMD EPYC)."]}}